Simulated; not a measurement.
{"material": "amorphous SiO₂/largely crystalline HfO₂ with an oxide layer of 75% Pr and 25% Zr", "family": "dipole layers between amorphous silica and largely crystalline hafnia", "design": {"dopant": "Zr", "codopant": "Pr", "share": 75}, "added_cations_1e14_per_cm2": {"Pr": 5.44, "Zr": 1.81}, "method": "Learned potentials made this structure. NEP89 quenched the two films, and PET-MAD relaxed them, and then, with every mass set to 25 u, melted the middle of the stack at 5000 K, held it at 3200 K for 4.5 ps, cooled it to 1400 K in 9 ps and then to 100 K, and relaxed it. r²SCAN in our DFT code at 500 eV (PAW, Γ point, dipole correction) then relaxed it for up to 12 steps, towards 0.12 eV/Å. Atoms tagged 0 stayed where the potentials put them, and those tagged 2 moved as one body. The undoped stacks' and crystalline oxides' values were calculated beforehand in our DFT code, with the same PAW files. A threshold shift is the vacuum step of a blank, which is the same stack with a layer of HfO₂, less this stack's. The learned potential is poor for open 4f shells, so it melted La in place of Pr, and only the DFT relaxation tells the two apart. There Pr is trivalent, with its 4f electrons held in the core, so their levels are left out of the gap.", "check_against_measurements": "This method missed its check: for six elements, differences between mean shifts were 0.32 V off, where 0.25 was allowed and predicting no change gives 0.44. That supports a large change's direction, and not its size. The other quantities are unchecked. No measured shift was compared for Pr. No measured shift was compared for Zr.", "limits": "There is no silicon channel, gate metal or fixed charge, and the layer was put at the interface by hand. The potentials have no explicit long-range electrostatics. PET-MAD's energies favour large dipoles more than r²SCAN's do, so it probably exaggerates differences between layers. The slab's free faces can set its gap. The melt's height is fixed by an assumed volume for each oxide, which the added thickness mostly repeats.", "note": "This is one small glass. Its step scatters from glass to glass by 0.6 to 1.2 V, depending on the layer, so only the mean of many is a prediction. A state's shares are as our DFT code divides it among the atoms, and another division would give other shares.", "caution": "Some of these results are doubtful; see the notes after them.", "zero_of_the_shifts": "The blank only adds HfO₂ to HfO₂, which should shift nothing, yet its vacuum step lies 0.26 ± 0.05 V from that of the stack with no layer, for an unknown cause. So the zero of these shifts is unsure by about that much, and those from the blank were mostly more negative than the measured ones.", "threshold_shift_of_all_cells_V": {"mean": -0.411, "standard_error": 0.062, "cells": 128, "mean_from_the_stack_with_no_layer": -0.146}, "r2SCAN": {"vacuum_step_hafnia_less_silica_eV": -1.336, "slab_gap_eV": 4.368, "highest_filled_state_shares": {"Si": 0.0, "O": 0.96, "Hf": 0.04, "Pr": 0.0, "Zr": 0.0}, "lowest_empty_state_shares": {"Si": 0.0, "O": 0.38, "Hf": 0.37, "Pr": 0.03, "Zr": 0.21}, "threshold_shift_V": -0.806, "largest_force_left_eV_per_angstrom": 0.325, "dopants": {"Pr": {"effective_coordination_number": 5.7, "oxygen_bond_angstrom": 2.427, "share_of_its_oxygens_on_Si": 0.52, "share_of_its_oxygens_on_Hf": 0.45}, "Zr": {"effective_coordination_number": 5.46, "oxygen_bond_angstrom": 2.106, "share_of_its_oxygens_on_Si": 0.18, "share_of_its_oxygens_on_Hf": 0.64}}, "Si_O_Si_bridges": 42, "oxygens_on_one_Si": 12, "O_O_bonds": 0}, "structure_from_the_learned_potentials": {"cell_angstrom": [10.5, 10.5, 30.0], "elements": "Si Si O O O Si O Si Si O O Si O O Si O O O O O O Si O O Si Si Si Si O O O Si O O O O Si O Si O O O O O Si O O O Si O O Si O Si O O Si O O O Si O Si O O O O O Si O Si O Hf O Hf O O O O O O O O O Hf Hf Hf Hf O O O O O O O Hf Hf Hf O O O O O Hf Hf O O O O Hf O Hf O O O Hf O Hf Hf O Hf O O Hf O O O O Hf Hf Hf O Hf O O O O O Hf O Hf O O O Pr Pr Zr O O O O Pr O Pr Pr O O O O O O Zr O Pr O", "tags": "110100111011100001001011010000100110001000000011011111000101111100111011111111111121212121222112112221222221222212122122121212212121112121111222111111111111111111111", "positions_angstrom": [[0.54, 6.911, 13.919], [5.675, 7.479, 9.78], [6.332, 1.3, 5.482], [3.761, 4.001, 13.919], [5.314, 8.679, 8.69], [4.929, 1.329, 6.336], [4.597, 6.408, 14.408], [8.83, 3.746, 10.722], [3.141, 0.66, 11.378], [9.841, 3.925, 7.209], [7.806, 3.811, 11.961], [5.614, 7.704, 14.736], [7.172, 0.156, 11.293], [1.359, 10.039, 5.729], [8.41, 9.022, 7.676], [3.289, 8.158, 5.909], [5.456, 6.79, 6.705], [9.909, 4.984, 10.788], [3.045, 9.826, 7.922], [9.927, 9.384, 7.247], [4.454, 6.544, 10.299], [8.284, 3.799, 7.671], [1.384, 3.53, 11.659], [8.035, 9.755, 14.339], [10.483, 0.13, 6.374], [8.342, 8.365, 13.576], [7.74, 1.018, 6.256], [6.879, 6.454, 7.4], [4.402, 2.863, 6.416], [0.426, 1.409, 7.244], [1.624, 1.039, 10.875], [3.821, 6.833, 6.688], [3.861, 0.31, 5.646], [4.274, 2.548, 18.871], [9.399, 2.606, 16.945], [8.003, 7.577, 7.071], [0.567, 2.962, 7.635], [3.082, 6.84, 8.166], [0.708, 2.358, 10.741], [7.867, 2.301, 7.243], [8.279, 9.181, 9.268], [9.19, 0.723, 5.503], [6.716, 6.516, 9.019], [3.444, 5.372, 6.062], [4.472, 10.071, 8.695], [1.948, 3.514, 7.061], [0.967, 6.087, 15.286], [4.103, 0.198, 10.15], [2.856, 9.693, 6.291], [9.429, 7.261, 14.153], [6.449, 4.618, 13.872], [3.357, 5.793, 9.357], [6.404, 8.212, 10.992], [7.738, 3.626, 13.588], [8.104, 3.951, 9.263], [0.556, 2.949, 9.254], [3.469, 4.04, 7.011], [8.683, 8.591, 11.991], [7.447, 10.14, 7.038], [7.514, 2.532, 18.847], [5.018, 4.796, 14.56], [3.768, 2.009, 12.159], [0.938, 5.066, 11.331], [0.903, 5.93, 12.681], [3.98, 4.497, 8.516], [5.157, 0.792, 7.869], [2.021, 5.582, 10.235], [9.616, 2.32, 11.081], [3.259, 2.458, 13.682], [7.414, 4.981, 6.975], [7.704, 9.233, 10.819], [6.978, 7.45, 13.879], [7.814, 6.379, 20.356], [1.252, 8.304, 13.797], [7.693, 1.184, 20.383], [4.3, 5.094, 18.863], [0.731, 7.987, 18.992], [7.57, 7.8, 18.999], [5.962, 7.431, 16.31], [4.148, 1.535, 14.714], [4.244, 7.821, 18.784], [2.175, 8.162, 16.796], [2.434, 9.546, 24.509], [5.812, 7.892, 20.862], [2.432, 2.862, 22.984], [2.503, 3.86, 19.083], [5.932, 8.11, 22.989], [9.377, 9.049, 19.118], [4.182, 6.707, 22.503], [2.703, 3.402, 16.996], [9.434, 9.542, 24.514], [7.682, 9.229, 22.697], [2.432, 1.485, 24.456], [7.668, 10.292, 18.667], [1.628, 5.682, 18.366], [4.184, 0.196, 24.081], [0.482, 6.954, 17.148], [9.252, 3.712, 18.72], [2.433, 6.736, 24.459], [0.683, 9.229, 22.694], [0.686, 6.708, 22.502], [0.688, 2.912, 18.97], [0.682, 3.979, 22.691], [5.933, 2.862, 22.984], [7.684, 0.195, 24.082], [2.43, 4.294, 24.51], [7.681, 6.709, 22.503], [2.462, 5.228, 20.68], [4.182, 1.458, 22.5], [7.683, 5.445, 24.082], [0.685, 1.457, 22.498], [9.433, 2.861, 22.983], [9.425, 7.807, 20.827], [5.934, 4.29, 24.513], [5.919, 2.589, 20.875], [4.182, 5.446, 24.084], [7.684, 1.457, 22.499], [5.915, 9.088, 19.217], [0.684, 5.445, 24.081], [9.433, 6.732, 24.457], [0.604, 1.279, 20.296], [4.183, 3.98, 22.696], [2.505, 7.777, 20.883], [9.433, 8.111, 22.988], [2.369, 0.102, 20.294], [4.186, 9.232, 22.692], [9.433, 1.481, 24.452], [7.478, 5.041, 18.564], [2.434, 8.112, 22.986], [4.141, 1.144, 20.407], [0.684, 0.196, 24.08], [9.431, 8.164, 17.145], [4.158, 6.539, 20.447], [9.396, 0.057, 20.599], [5.932, 9.54, 24.518], [5.934, 0.045, 20.624], [9.434, 4.292, 24.511], [2.497, 2.562, 20.793], [5.942, 3.886, 19.314], [6.03, 5.336, 20.697], [0.888, 6.509, 20.41], [5.934, 1.48, 24.451], [7.684, 3.98, 22.694], [5.93, 6.731, 24.459], [0.541, 3.593, 15.641], [6.027, 0.438, 13.202], [4.029, 1.718, 16.882], [0.436, 10.482, 18.62], [9.337, 2.6, 20.708], [5.293, 4.57, 16.141], [2.561, 0.356, 16.865], [8.002, 0.857, 16.384], [9.783, 5.216, 17.21], [2.558, 9.816, 14.655], [3.794, 6.331, 16.955], [9.614, 5.354, 20.068], [5.911, 1.232, 16.66], [3.267, 10.061, 12.505], [4.906, 9.106, 14.501], [4.327, 10.412, 18.647], [1.744, 2.162, 14.126], [2.334, 9.536, 18.441], [8.929, 4.27, 14.485], [7.821, 5.862, 16.145], [7.405, 2.122, 14.078]]}, "structure_after_r2SCAN": {"cell_angstrom": [10.5, 10.5, 30.0], "elements": "Si Si O O O Si O Si Si O O Si O O Si O O O O O O Si O O Si Si Si Si O O O Si O O O O Si O Si O O O O O Si O O O Si O O Si O Si O O Si O O O Si O Si O O O O O Si O Si O Hf O Hf O O O O O O O O O Hf Hf Hf Hf O O O O O O O Hf Hf Hf O O O O O Hf Hf O O O O Hf O Hf O O O Hf O Hf Hf O Hf O O Hf O O O O Hf Hf Hf O Hf O O O O O Hf O Hf O O O Pr Pr Zr O O O O Pr O Pr Pr O O O O O O Zr O Pr O", "tags": "110100111011100001001011010000100110001000000011011111000101111100111011111111111121212121222112112221222221222212122122121212212121112121111222111111111111111111111", "positions_angstrom": [[0.672, 7.133, 13.78], [5.69, 7.487, 9.786], [6.332, 1.3, 5.482], [3.636, 4.261, 13.58], [5.314, 8.679, 8.69], [4.929, 1.329, 6.336], [4.64, 6.561, 14.362], [8.848, 3.81, 10.703], [3.188, 0.795, 11.312], [9.841, 3.925, 7.209], [7.862, 3.969, 11.947], [5.706, 7.81, 14.715], [7.073, 0.213, 11.187], [1.359, 10.039, 5.729], [8.41, 9.022, 7.676], [3.289, 8.158, 5.909], [5.456, 6.79, 6.705], [9.926, 5.048, 10.695], [3.045, 9.826, 7.922], [9.927, 9.384, 7.247], [4.47, 6.548, 10.302], [8.284, 3.799, 7.671], [1.328, 3.603, 11.678], [8.092, 9.916, 14.33], [10.483, 0.13, 6.374], [8.423, 8.537, 13.544], [7.74, 1.018, 6.256], [6.879, 6.454, 7.4], [4.402, 2.863, 6.416], [0.426, 1.409, 7.244], [1.602, 1.063, 10.932], [3.821, 6.833, 6.688], [3.861, 0.31, 5.646], [4.35, 2.562, 18.636], [9.652, 2.7, 16.72], [8.003, 7.577, 7.071], [0.567, 2.962, 7.635], [3.082, 6.84, 8.166], [0.694, 2.392, 10.755], [7.867, 2.301, 7.243], [8.279, 9.181, 9.268], [9.19, 0.723, 5.503], [6.716, 6.516, 9.019], [3.444, 5.372, 6.062], [4.472, 10.071, 8.695], [1.948, 3.514, 7.061], [1.143, 6.264, 15.108], [4.066, 0.23, 10.096], [2.856, 9.693, 6.291], [9.572, 7.49, 14.088], [6.347, 4.71, 13.677], [3.385, 5.799, 9.35], [6.439, 8.204, 10.998], [7.724, 3.832, 13.568], [8.104, 3.951, 9.263], [0.556, 2.949, 9.254], [3.469, 4.04, 7.011], [8.71, 8.768, 11.963], [7.447, 10.14, 7.038], [7.771, 2.518, 18.632], [4.927, 4.914, 14.331], [3.736, 2.267, 11.859], [0.931, 5.14, 11.272], [0.896, 6.089, 12.564], [3.98, 4.497, 8.516], [5.157, 0.792, 7.869], [2.037, 5.588, 10.192], [9.605, 2.376, 11.098], [3.284, 2.668, 13.389], [7.414, 4.981, 6.975], [7.674, 9.296, 10.788], [7.101, 7.576, 13.898], [7.991, 6.365, 20.148], [1.404, 8.511, 13.627], [7.874, 1.164, 20.179], [4.484, 5.049, 18.689], [0.91, 8.12, 18.806], [7.792, 7.754, 18.732], [6.037, 7.481, 16.278], [4.323, 1.848, 14.378], [4.512, 7.715, 18.634], [2.406, 8.308, 16.592], [2.635, 9.486, 24.305], [6.084, 7.807, 20.666], [2.632, 2.802, 22.78], [2.652, 3.888, 18.958], [6.132, 8.05, 22.785], [9.554, 9.084, 18.926], [4.383, 6.647, 22.299], [2.624, 3.72, 16.832], [9.634, 9.482, 24.31], [7.882, 9.169, 22.492], [2.632, 1.425, 24.252], [7.832, 10.29, 18.423], [1.889, 5.871, 18.285], [4.385, 0.136, 23.877], [0.75, 7.039, 17.002], [9.47, 3.757, 18.505], [2.633, 6.676, 24.255], [0.883, 9.169, 22.489], [0.886, 6.648, 22.298], [0.852, 2.961, 18.852], [0.883, 3.919, 22.487], [6.133, 2.802, 22.78], [7.884, 0.135, 23.878], [2.63, 4.234, 24.306], [7.881, 6.649, 22.299], [2.625, 5.213, 20.534], [4.382, 1.398, 22.296], [7.883, 5.385, 23.878], [0.885, 1.397, 22.294], [9.633, 2.801, 22.779], [9.606, 7.81, 20.615], [6.134, 4.23, 24.309], [6.094, 2.536, 20.623], [4.382, 5.386, 23.88], [7.884, 1.397, 22.295], [6.099, 9.032, 19.045], [0.884, 5.385, 23.877], [9.633, 6.672, 24.252], [0.773, 1.303, 20.104], [4.383, 3.92, 22.492], [2.719, 7.758, 20.689], [9.633, 8.051, 22.784], [2.507, 0.123, 20.077], [4.386, 9.172, 22.488], [9.633, 1.421, 24.248], [7.659, 5.039, 18.303], [2.634, 8.052, 22.782], [4.336, 1.117, 20.172], [0.884, 0.136, 23.876], [9.61, 8.124, 16.913], [4.36, 6.48, 20.252], [9.573, 0.033, 20.393], [6.132, 9.48, 24.314], [6.158, 0.002, 20.447], [9.634, 4.232, 24.307], [2.684, 2.533, 20.614], [6.134, 3.836, 19.063], [6.255, 5.249, 20.467], [1.09, 6.574, 20.206], [6.134, 1.42, 24.247], [7.884, 3.92, 22.49], [6.13, 6.671, 24.255], [0.6, 3.818, 15.347], [6.106, 0.56, 13.184], [4.137, 2.263, 16.455], [0.572, 10.592, 18.367], [9.511, 2.578, 20.546], [5.0, 4.398, 15.866], [2.878, 0.637, 16.71], [8.066, 1.121, 16.289], [10.09, 5.305, 17.092], [2.74, 9.989, 14.601], [3.909, 6.337, 16.844], [9.802, 5.371, 19.871], [5.979, 1.736, 16.596], [3.58, 10.345, 12.53], [5.049, 9.245, 14.506], [4.507, 10.279, 18.586], [1.862, 2.236, 14.011], [2.508, 9.721, 18.19], [8.851, 4.565, 14.481], [8.139, 6.302, 16.189], [7.502, 2.296, 14.046]]}, "notes_on_the_results": {"known_limit": "Where our DFT code holds a lanthanide's 4f shell in the core, it uses pslibrary's PAW files with an added f projector. That projector was set by agreement with VASP, so a repeat in VASP isn't wholly independent. "}, "run_times": ["melt and quench of 2 cells with the learned potential PET-MAD, 64 runs (165 atoms): 2,134 to 5,197 s each on 4 vCPUs (AMD EPYC, Intel Xeon).", "r²SCAN relaxation in our DFT code, 128 runs (165 atoms): 143 to 984 s each on 16 vCPUs (AMD EPYC, Intel Xeon).", "HSE06 single point in our DFT code, 4 runs (165 atoms): 661 to 1,002 s each on 16 vCPUs (AMD EPYC, Intel Xeon)."]}